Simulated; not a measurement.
{"formula": "BaCa2Y6O12", "space_group": "P-6", "property": "band gap under pressure", "method": {"name": "r²SCAN, from cells of slightly less and more volume with the shape and atoms relaxed, at 0 K", "program": "dft", "known_error": "In our tests of r²SCAN on nine mostly stiff crystals without moments, the gap's dE/d ln V was on average 1.0 eV from the measured one and its dE/dP 7 meV per GPa, though a soft crystal's error per GPa can be many times that."}, "notes": ["The remaining notes are on the crystal's structure and ground state.", "The gap in r²SCAN is typically 20 to 30% too narrow, by our tests."], "caution": "Some of these results are doubtful; see the notes after them.", "values": {"gap_slope_with_pressure_meV_per_GPa": null, "gap_slope_with_log_volume_eV": null, "least_direct_gap_slope_with_log_volume_eV": -5.03, "hydrostatic_bulk_modulus_GPa": 125}, "structure": {"cell": {"a": 10.207, "c": 3.379}, "sites": [["Ba", "1a", 0, 0, 0], ["Ca", "1c", "1/3", "2/3", 0], ["Ca", "1f", "2/3", "1/3", 0.5], ["Y", "3j", 0.0008, 0.3481, 0], ["Y", "3k", 0.3471, 0.3467, 0.5], ["O", "3j", 0.1125, 0.8051, 0], ["O", "3j", 0.5288, 0.3922, 0], ["O", "3k", 0.1315, 0.5261, 0.5], ["O", "3k", 0.2777, 0.0985, 0.5]], "relaxed_in": "r²SCAN", "starting_structure": "a calculated one from the Materials Project"}, "ground_state": {"method": "r²SCAN", "program": "dft", "energy_above_hull_meV_per_atom": 39, "band_gap_eV": 3.61, "magnetic_order": "none"}, "notes_on_the_results": {"notes": ["With 2% less and more volume (steps of 0.02 in ln V), and the shape and atoms relaxed, the pressure changes by +2.60 and −2.42 GPa, which is a bulk modulus of 125 GPa. Each 1% of volume changes a by 0.38% and c by 0.24%.", "The r²SCAN gap changes by +94 meV when squeezed and by −105 meV when stretched. Those make no single slope, as the top of the valence bands moves to another k-point when squeezed. The squeezed side alone gives a dE/d ln V of −4.70 eV and the stretched side −5.27, and neither counts as a result.", "The least direct gap changes by +96 meV when squeezed and by −105 meV when stretched, so its dE/d ln V is −5.03 eV and its dE/dP is 40.1 meV per GPa."]}, "run_times": {"this_property": ["r²SCAN relaxation in a fixed cell, 5 runs (21 atoms, 176 k-points): from 12 s (3 steps) to 24 s (5 steps) on 16 vCPUs (AMD EPYC), summing to 87 s.", "r²SCAN single point with band energies, 3 runs (21 atoms, 63 k-points, bands at 37 k-points): 12 to 13 s each on 16 vCPUs (AMD EPYC), summing to 37 s.", "Together these used 33 vCPU-minutes."]}}